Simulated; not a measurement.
{"formula": "Pd2PtIn", "space_group": "P4/mmm", "property": "relaxed structure and formation energy", "method": {"name": "r²SCAN", "program": "our DFT code", "known_error": "On alloys and other crystals with few anions or none in our tests, it missed measured formation enthalpies by 0.05 eV per atom and volumes by 1.5% on average. Its competing phases and elements may have used any of our builds. Put on one zero, their energies agreed within 0.13 meV per atom in nine of ten, but about one magnetic run in fifty ended in another state."}, "notes": ["A learned potential took the relaxation's first steps, and DFT finished it. No distortion of lower symmetry was looked for, except any that an order of spins or orbitals brings, so the crystal may be unstable against one.", "The values with spin–orbit coupling rest on a further run, with no atom moved. All the others leave it out. In our tests on six compounds, our DFT code and VASP differed by 0.01 eV per atom on average in the coupling's effect on the formation energy.", "The hull is built from a list of measured and predicted phases of these elements, in the same method. Most of those were relaxed by a learned potential and then loosely by DFT, which in a few left the potential's cell as it was.", "In our tests the cohesive energies of 22 transition metals missed by 0.4 eV per atom on average, and a compound carries its elements' errors in proportion.", "The states at the Fermi level are averaged over about 0.1 eV.", "The formation energy is relative to fcc Pd (ferromagnetic in r²SCAN, unlike the real metal; the moments lower that metal by about 10 meV per Pd atom), fcc Pt and tetragonal In.", "Our list of phases has no other structure of this formula, so none was compared."], "structure": {"cell": {"a": 4.033, "c": 3.946}, "sites": [["Pd", "2e", 0, 0.5, 0.5], ["Pt", "1a", 0, 0, 0], ["In", "1c", 0.5, 0.5, 0]], "relaxed_in": "r²SCAN", "before_relaxation": {"source": "a calculated one from the Alexandria database", "space_group": "P4/mmm", "cell": {"a": 4.067, "c": 3.988}, "sites": [["Pd", "2e", 0, 0.5, 0.5], ["Pt", "1a", 0, 0, 0], ["In", "1c", 0.5, 0.5, 0]]}}, "values": {"formation_energy_eV_per_atom": -0.465, "energy_above_hull_meV_per_atom": 14, "cohesive_energy_eV_per_atom": 4.54, "band_gap_eV": 0.0, "states_at_fermi_level_per_eV_per_atom": 0.68, "unenhanced_sommerfeld_coefficient_mJ_per_K2_per_mol_of_atoms": 1.61, "density_g_per_cm3": 13.53, "volume_Å3_per_atom": 16.04, "magnetic_order": "none", "formation_energy_with_spin_orbit_eV_per_atom": -0.453, "band_gap_with_spin_orbit_eV": 0.0, "states_at_fermi_level_with_spin_orbit_per_eV_per_atom": 0.66, "dimensions_of_bonding": 3, "is_polar": false, "nearest_neighbours_Å": {"Pd–In": 2.82, "Pd–Pt": 2.82}, "neighbours": {"Pd": "4 Pt at 2.82 Å, 4 In at 2.82 Å and 4 Pd at 2.85 Å [cuboctahedron]", "Pt": "8 Pd at 2.82 Å and 4 In at 2.85 Å [cuboctahedron]", "In": "8 Pd at 2.82 Å and 4 Pt at 2.85 Å [cuboctahedron]"}, "shortest_distances_of_other_pairs_Å": {"Pt–Pt": 3.95, "In–In": 3.95}, "lowest_mixture_of_other_formulas": [{"formula": "Pd3In", "space_group": "I4/mmm", "share_of_atoms": 0.667, "formation_energy_eV_per_atom": -0.503, "structure_is_from": "the Materials Project"}, {"formula": "Pt3In", "space_group": "Pm-3m", "share_of_atoms": 0.333, "formation_energy_eV_per_atom": -0.433, "structure_is_from": "the Materials Project"}], "energy_above_that_mixture_meV_per_atom": 14}, "notes_on_the_results": {"notes": ["The relaxed crystal is itself among the listed phases, one from Alexandria.", "No lower state came from starting with parallel or opposed spins."]}, "run_times": {"relaxation_and_ground_state": ["The learned potential PET-MAD, first guess at the structure, which DFT may not use (4 atoms): 9 s on 4 vCPUs (AMD EPYC).", "Our DFT code, r²SCAN single point, 18 runs: from 5 s (4 atoms, 490 k-points, light settings) to 19 s (8 atoms, 288 k-points, spin-polarised, light settings) on 4 vCPUs, summing to 3.1 min.", "Our DFT code, r²SCAN relaxation (4 atoms, 588 k-points, 6 steps): 11 s on 4 vCPUs (Intel Xeon).", "Our DFT code, r²SCAN relaxation (4 atoms, 3,168 k-points, 7 steps): 16 s on 16 vCPUs (AMD EPYC).", "Our DFT code, r²SCAN single point with band energies (4 atoms, 686 k-points, bands at 307 k-points): 12 s on 4 vCPUs (Intel Xeon).", "Our DFT code, r²SCAN single point with density of states (4 atoms, 2,000 k-points): 15 s on 4 vCPUs (Intel Xeon).", "Our DFT code, r²SCAN+SOC single point with density of states (4 atoms, 2,000 k-points): 14 s on 16 vCPUs (AMD EPYC).", "Together these used 23 vCPU-minutes."]}}